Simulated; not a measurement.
{"formula": "V12FeAl3", "space_group": "Pmmm", "property": "magnetocrystalline anisotropy and orbital moments", "method": {"name": "r²SCAN with spin–orbit coupling, in the projected form, by second variation, summed by tetrahedra", "program": "dft", "known_error": "On 20 ferromagnetic metals in our tests, given their measured structures and orders, it had the measured easy direction for 16 and the anisotropy constant within a factor of two for 10, but another order can reverse its sign. r²SCAN has no unique form for spins that can tilt. On 60 random magnets with small cells, in the DFT code but with smearing, older PAW data and coarser k-meshes, the spin–orbit part in its multicollinear form, which we trust less, differed from the projected form's by a median of 21%, and had the other sign for 6. In the projected form, second variation came within 10% of self-consistent runs for 56 of the 58 of those that had both."}, "notes": ["The anisotropy is for 0 K, and includes the dipolar energy. We haven't tested the orbital moments against measurements.", "An element's sites are numbered as they come in the structure.", "The remaining notes are on the crystal's structure and ground state.", "r²SCAN puts the magnetic metals Cr, Fe and Co too low in energy beside many of their compounds, so one that has been made can seem unstable, most of all where that element is among its competing phases.", "r²SCAN can give a metal moments that are too large, or that the real one lacks, and can choose the wrong order."], "caution": "Some of these results are doubtful; see the notes after them.", "values": {"anisotropy_constant_MJ_per_m3": 0.025, "anisotropy_energy_meV_per_magnetic_atom": 0.033, "easy_axis": "a", "hard_axis": "b", "direction_is_clear_of_the_k_point_error": false, "spin_magnetisation_T": 0.12, "orbital_moments_μB": {"spins along a": {"V1": -0.007, "V2": -0.005, "V3": -0.007, "V4": -0.005, "V5": -0.006, "Fe": 0.033}, "spins along c": {"V1": -0.011, "V2": -0.003, "V3": -0.009, "V4": -0.003, "V5": -0.007, "Fe": 0.035}}}, "structure": {"cell": {"a": 4.752, "b": 4.724, "c": 9.522}, "sites": [["V", "2m", 0, 0.2567, 0], ["V", "2n", 0, 0.2444, 0.5], ["V", "2s", 0.5, 0, 0.1162], ["V", "2s", 0.5, 0, 0.3685], ["V", "4x", 0.2582, 0.5, 0.2428], ["Fe", "1f", 0.5, 0.5, 0], ["Al", "1h", 0.5, 0.5, 0.5], ["Al", "2q", 0, 0, 0.2491]], "relaxed_in": "r²SCAN", "starting_structure": "a calculated one from the Alexandria database"}, "ground_state": {"method": "r²SCAN", "program": "dft", "energy_above_hull_meV_per_atom": 75, "magnetic_order": "ferrimagnetic"}, "notes_on_the_results": {"notes": ["Spin–orbit coupling is added to the collinear state by second variation. In r²SCAN the spin moments within atomic spheres are V1 0.32, V2 0.10, V3 0.24, V4 0.18, V5 0.29, Fe −1.76 μB. The magnetic atoms are taken to be those of Fe.", "The easiest direction comes out as a. Spins along c cost 0.0327 meV per magnetic atom more, and along b, the hardest, 0.0445. The barrier between the first two is K = 0.0245 MJ/m³, to within about 0.0136 from the k-points and how they are summed. K is too near its error, so which direction is easier isn't settled.", "In meV per magnetic atom, the energy along c less that along a is made of −0.0053 from spin–orbit coupling in second variation with smearing, +0.0363 from removing the smearing and +0.0018 from the dipolar fields between the atoms (without a sample's shape). Half the change in each element's spin–orbit energy is V −0.0063, Fe +0.0005, Al −0.0003. That splits what two elements cause together equally between them, and would add up to the first part if second order were exact. The shares leave out what removing the smearing adds, so they are at best a rough guide to which element causes the anisotropy.", "Orbital moments are means over a site's atoms, projected on orthogonalised (Löwdin) atomic orbitals, in second variation, and positive where parallel to the atom's spin.", "The anisotropy field 2|K|/M would be 0.50 T and the hardness 1.41, but no field, magnetic hardness or energy product is given as a value, since K's sign isn't settled.", "The dipolar part is summed over the spin density of the run without spin–orbit coupling. It leaves out each atom's field on itself, taking an atom to be all the points that lie nearest to it. With touching spheres as the atoms, it would be +0.0017 meV per magnetic atom, in place of +0.0018.", "In its projected form, r²SCAN sees the spin density only along the direction that is being tested, so a tilt of the spins away from that direction has no exchange field.", "The finest k-mesh has 1,728 points. The directions' energies are summed on it by tetrahedra, which have no smearing but converge more slowly with the k-mesh. The density, the spin and orbital moments and the elements' shares have a Gaussian smearing of 0.1 eV. The PAW data and the cutoff, of 561 eV, are the defaults of the DFT code."]}, "run_times": {"this_property": ["r²SCAN single point (16 atoms, 216 k-points, spin-polarised): 57 s on 8 vCPUs (Intel Xeon).", "NumPy and SciPy, dipolar sum over the spin density: 6 s on 8 vCPUs (Intel Xeon).", "r²SCAN single point with force-theorem magnetic anisotropy, continued from the converged state (16 atoms, 216 k-points, 1,728-point k-mesh for the non-self-consistent bands, spin-polarised): 6.3 min on 8 vCPUs (Intel Xeon).", "Together these used 59 vCPU-minutes."]}}